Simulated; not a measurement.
{"formula": "Au3Ga2Te4", "space_group": "C2/c", "property": "orbital make-up of the electronic states", "method": {"name": "r²SCAN+rVV10, with Löwdin's projections of the states", "program": "our DFT code", "known_error": "In our tests on 61 crystals, our DFT code and VASP agreed within 0.05 eV on a centre and 1 point on a share nine times in ten, but another choice of orbitals often changes a share by 10 to 60% of itself, and typically moves a centre by 0.1 eV, or by 0.3 for an early metal's d and 0.7 for a metal's p."}, "notes": ["Our DFT code projects the states on free atoms' orbitals, made orthogonal by Löwdin's method, and our own script averages over energy, so counts and shares are approximate.", "A shell's centre is the mean energy of the middle 80% of its filled states, over all its element's atoms, and its marks are the means around their 10% and 90% points. Its count includes its share of the bonds, so a formally empty shell has one too.", "Energies are from the Fermi level, and states are counted down to −12 eV, or −17 for Ga 4s, Ga 4p, Te 5s and Te 5p. A shell may have gaps between its marks, so its centre is a mean and needn't be a level. Weight in a distant band can pull a mark far out, and the centre too.", "Densities of states are of both spins, and are converged to about 5%, except beside narrow peaks and in dips. Those at the Fermi level are averaged over about 0.1 eV, so beside a steep edge they take in its tail.", "The rest of the states lies in shells that aren't named, such as most elements' outer s, or in no orbital, as between the atoms. Most metals' empty p shells aren't projected on, so their neighbours' counts and shares take in part of that weight.", "These states are calculated without spin–orbit coupling, which would split Au 5d and Te 5p."], "values": {"filled_shells": {"Au 5d": {"electrons_per_atom": 9.6, "centre_eV": -4.27, "lower_mark_eV": -5.8, "upper_mark_eV": -2.7}, "Ga 4s": {"electrons_per_atom": 1.2, "centre_eV": -6.54, "lower_mark_eV": -11.3, "upper_mark_eV": -2.7}, "Ga 4p": {"electrons_per_atom": 2.0, "centre_eV": null, "lower_mark_eV": null, "upper_mark_eV": -1.1}, "Te 5s": {"electrons_per_atom": 1.8, "centre_eV": -11.25, "lower_mark_eV": -12.3, "upper_mark_eV": -5.8}, "Te 5p": {"electrons_per_atom": 4.3, "centre_eV": -2.84, "lower_mark_eV": -5.9, "upper_mark_eV": -0.8}}, "states_at_the_fermi_level_per_eV_per_atom": 0.14, "mean_states_per_eV_per_atom_in_ranges_from_the_fermi_level": {"−1.5 to 0 eV": 0.47, "−0.3 to 0 eV": 0.21, "0 to 0.3 eV": 0.16, "0 to 1.5 eV": 0.18}, "shares_at_the_fermi_level_percent": {"Te 5p": 67, "Au 5d": 15, "Ga 4p": 5, "Ga 4s": 3, "Te 5s": 1, "the rest": 9}, "states_at_the_fermi_level_per_eV_per_atom_of_its_element": {"Au 5d": 0.066, "Ga 4s": 0.016, "Ga 4p": 0.031, "Te 5s": 0.004, "Te 5p": 0.21}}, "structure": {"cell": {"a": 10.911, "b": 13.386, "c": 7.186, "beta": 95.99}, "sites": [["Au", "4e", 0, 0.0716, 0.25], ["Au", "8f", 0.2152, 0.1815, 0.2638], ["Ga", "8f", 0.1607, 0.0519, 0.7052], ["Te", "8f", 0.084, 0.2232, 0.5448], ["Te", "8f", 0.1883, 0.435, 0.981]], "relaxed_in": "r²SCAN+rVV10", "starting_structure": "a calculated one from the Alexandria database"}, "ground_state": {"method": "r²SCAN+rVV10", "program": "our DFT code", "energy_above_hull_meV_per_atom": 106, "magnetic_order": "none"}, "notes_on_the_results": {"notes": ["Part of Ga 4p lies far down, among the s bands, which pull its lower mark down to −11.6 eV, and can pull its centre too, which comes out at −4.34 eV, so neither is given as a value.", "Within 1.5 eV of the Fermi level the density of states, per eV and atom and averaged over about 0.1 eV, is highest (0.90) at the lower end of that range. Within 1.5 eV of the Fermi level it is lowest (0.022) at +0.85 eV."]}, "run_times": {"this_property": ["Our DFT code, r²SCAN+rVV10 single point with density of states (18 atoms, 5×5×5 k-mesh, 576-point k-mesh for the density of states): 93 s on 16 vCPUs (AMD EPYC)."]}}